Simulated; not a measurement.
{"material": "amorphous C₅₁H₄₉ at 2.168 g/cm³", "family": "covalent amorphous films", "design": {"base": "C", "second": "H", "second_percent": 49, "third": null, "third_percent": 0, "fourth": null, "fourth_percent": 0, "packing": 96}, "nominal_atomic_percent": {"C": 51.0, "H": 49.0}, "method": "One cell of this glass, which learned potentials quenched from the melt and DFT then relaxed. One cell's values scatter about the glass's. Springs hindered gas molecules from forming while it was hot, and where there is Si they also hinder any O from bonding to C or H. The density is an input. So fast a quench leaves far more dangling bonds than a real film has, and the composition may really crystallise or unmix. VASP then calculated the cells in r²SCAN+rVV10 at one k-point, without spin. A cell counts as relaxed if no force is over 0.15 eV/Å. A learned potential proposes how the ions follow a strain or a field, and directions in which it slides are pinned. That can leave one cell's modulus a fifth too high. The moduli are Voigt's averages, an upper bound. Neighbours are counted within 0.4 Å of the sum of their covalent radii but not across four-membered rings, and their means are over the atoms other than hydrogen. The mean bond length averages each kind of bond's median, and leaves out bonds to hydrogen. The formation energy is from the elements' crystals and molecules, whose runs had their own cutoff and k-meshes, with no correction. The electrons' responses are plain r²SCAN's. The spectrum is of independent electrons on a finer mesh, with the empty bands raised by HSE06's shift. The index is at 633 nm, from ε∞ in a finite field, with that spectrum's dispersion. A defect's absorption can pull a cell's index below √ε∞.", "check_against_measurements": {"summary": "Against measurements on deposited films, at their measured densities, this method's mean error, and its root-mean-square error in a change, were: Young's modulus 15% high and 31% (9 cases, and 4 with no value); index 31% high and 76% (10 cases, and 7 with no value); dielectric constant κ 4% low and 23% (13 cases, and 1 with no value). Over amorphous materials of all sorts, they were 1% high and 2% for 50 bond lengths, and 1% high and 13% for 53 coordination numbers. The index did no better than predicting no change. No formation energy or thermal conductivity was compared.", "properties": {"Young's modulus": {"bar": "missed, with an error in a change of 31%, against a bar of 22% and 143% for predicting no change", "least_change_taken_as_resolved": "37%"}, "dielectric constant κ": {"bar": "missed, with an error in a change of 23%, against a bar of 15% and 40% for predicting no change", "least_change_taken_as_resolved": "27%"}, "mean bond length": {"bar": "missed, with an error in a change of 2.7% among films, against a bar of 2% and 22% for predicting no change", "least_change_taken_as_resolved": "4%"}, "mean coordination number": {"bar": "missed, with an error in a change of 13% (15% among films), against a bar of 10% and 69% for predicting no change", "least_change_taken_as_resolved": "17%"}}, "failed": {"refractive index": "an error in a change of 76%, against a bar of 3.5% and 18% for predicting no change"}}, "atoms_in_the_cell": {"C": 77, "H": 74}, "density_g_per_cm3": 2.168, "youngs_modulus_gpa": 248.634, "mean_coordination": 3.792, "mean_bond_length_angstrom": 1.512, "formation_energy_ev_per_atom": 0.144, "pressure_gpa": 21.446, "static_dielectric_constant": 4.576, "refractive_index": 2.162, "bulk_modulus_gpa": 182.598, "shear_modulus_gpa": 97.652, "electronic_dielectric_constant": 4.448, "hse06_gap_between_levels_at_gamma_ev": 3.089, "failures": [], "structure_from_the_learned_potential": {"cubic_cell_side_angstrom": 9.148, "positions_angstrom": {"C": [[7.157, 4.243, 3.261], [0.603, 8.971, 2.121], [2.127, 6.559, 8.314], [5.744, 7.14, 5.944], [0.276, 3.54, 3.841], [7.155, 6.412, 0.033], [2.28, 4.557, 2.297], [4.406, 8.868, 7.865], [5.753, 0.349, 0.662], [3.571, 6.709, 8.721], [8.058, 2.977, 3.499], [6.939, 5.25, 8.175], [5.744, 2.786, 1.792], [1.144, 1.716, 0.034], [0.532, 0.003, 5.46], [1.871, 8.287, 1.614], [8.563, 6.957, 0.227], [4.253, 1.478, 6.01], [8.152, 4.176, 6.02], [0.349, 1.329, 8.033], [8.231, 2.762, 6.466], [8.408, 1.891, 2.492], [0.336, 5.759, 4.454], [2.371, 7.771, 4.022], [8.089, 5.171, 7.175], [1.535, 2.889, 6.596], [6.288, 6.402, 4.799], [6.762, 6.028, 1.448], [6.785, 3.63, 1.062], [0.207, 4.437, 5.077], [5.094, 1.726, 0.995], [0.343, 6.946, 5.274], [5.038, 3.665, 6.922], [3.808, 5.712, 0.651], [7.693, 0.28, 7.011], [4.791, 3.773, 2.487], [3.936, 2.949, 6.316], [1.502, 5.472, 0.028], [2.365, 8.725, 0.23], [6.527, 3.931, 8.773], [2.827, 2.908, 7.365], [5.751, 1.248, 5.91], [0.041, 8.086, 3.193], [0.289, 2.319, 7.127], [2.602, 4.822, 0.845], [6.119, 0.519, 4.661], [3.916, 5.752, 4.713], [0.81, 4.081, 2.437], [3.78, 8.188, 9.075], [0.253, 5.819, 0.747], [7.836, 8.534, 3.479], [5.649, 4.271, 3.629], [6.419, 0.684, 7.124], [5.231, 5.706, 3.999], [2.867, 8.385, 2.736], [7.473, 9.143, 4.601], [1.538, 7.951, 8.338], [0.913, 8.098, 4.452], [7.617, 3.011, 0.045], [3.295, 3.484, 2.77], [2.46, 1.103, 0.145], [8.955, 4.945, 1.685], [0.039, 7.894, 8.324], [4.307, 8.324, 2.325], [3.613, 1.107, 4.721], [5.545, 0.634, 8.31], [8.346, 0.152, 5.713], [5.412, 3.253, 8.127], [3.572, 0.694, 7.124], [0.591, 1.176, 2.774], [7.442, 4.744, 1.877], [4.792, 2.008, 8.678], [8.553, 0.166, 8.194], [1.41, 4.229, 5.941], [3.018, 6.926, 4.838], [4.693, 8.491, 1.06], [3.321, 1.721, 8.189]], "H": [[0.878, 6.83, 6.199], [6.5, 7.656, 6.515], [4.114, 1.541, 3.865], [0.853, 3.182, 1.845], [8.475, 2.314, 1.518], [8.103, 2.126, 5.607], [2.566, 1.384, 4.675], [6.873, 7.031, 4.153], [7.213, 4.206, 5.493], [7.631, 1.151, 2.413], [2.842, 1.413, 1.104], [1.6, 7.235, 1.522], [6.74, 0.188, 1.075], [0.69, 1.046, 3.849], [8.955, 7.448, 7.376], [3.0, 2.584, 2.243], [2.439, 5.502, 2.808], [6.163, 2.25, 5.782], [1.806, 8.349, 7.376], [7.574, 4.954, 3.929], [7.394, 2.575, 7.101], [6.518, 7.24, 8.859], [1.276, 2.794, 0.027], [0.536, 1.493, 0.87], [2.553, 6.88, 5.808], [4.013, 6.224, 1.581], [5.514, 3.615, 4.494], [5.44, 8.849, 4.51], [5.97, 1.169, 3.801], [1.238, 0.27, 6.212], [6.983, 5.707, 5.216], [4.765, 4.591, 1.811], [1.45, 1.765, 2.494], [7.038, 6.828, 2.118], [5.542, 4.452, 6.399], [2.822, 0.31, 2.966], [2.274, 4.4, 5.331], [5.094, 6.258, 3.079], [4.658, 5.121, 0.347], [2.673, 0.272, 6.718], [5.707, 5.938, 1.515], [3.631, 3.418, 5.4], [4.971, 7.828, 5.645], [8.606, 3.408, 9.067], [5.252, 6.446, 6.609], [5.019, 8.576, 3.084], [8.996, 5.065, 7.741], [0.95, 2.741, 4.108], [8.717, 5.887, 3.715], [9.039, 9.008, 1.312], [7.476, 1.973, 8.988], [8.388, 7.589, 1.085], [3.659, 0.04, 4.667], [7.964, 0.333, 9.087], [0.042, 7.091, 2.774], [8.48, 7.214, 5.53], [4.23, 1.48, 1.579], [6.062, 5.573, 7.646], [7.61, 2.464, 4.328], [7.098, 8.464, 2.691], [8.115, 6.157, 6.754], [4.21, 6.454, 7.887], [2.114, 6.215, 7.292], [1.431, 4.99, 6.7], [1.245, 5.737, 3.88], [2.832, 3.848, 0.424], [6.22, 2.246, 2.599], [3.289, 5.017, 4.239], [1.695, 2.191, 5.765], [2.873, 3.837, 7.914], [3.115, 3.251, 3.81], [1.164, 4.682, 8.499], [4.033, 5.386, 5.727], [4.794, 8.097, 7.252]]}}, "structure_relaxed_by_dft": {"cubic_cell_side_angstrom": 9.148, "positions_angstrom": {"C": [[7.151, 4.227, 3.263], [0.62, 8.962, 2.109], [2.139, 6.549, 8.307], [5.732, 7.153, 5.918], [0.273, 3.53, 3.845], [7.14, 6.444, 0.051], [2.286, 4.555, 2.297], [4.416, 8.873, 7.861], [5.766, 0.338, 0.673], [3.587, 6.698, 8.713], [8.068, 2.964, 3.488], [6.905, 5.283, 8.19], [5.755, 2.777, 1.798], [1.173, 1.738, 0.034], [0.552, 9.146, 5.474], [1.887, 8.27, 1.604], [8.563, 6.953, 0.224], [4.258, 1.486, 6.0], [8.132, 4.192, 6.032], [0.348, 1.335, 8.052], [8.2, 2.777, 6.481], [8.43, 1.885, 2.472], [0.315, 5.753, 4.443], [2.372, 7.745, 4.023], [8.044, 5.219, 7.169], [1.512, 2.89, 6.604], [6.269, 6.407, 4.77], [6.764, 6.053, 1.477], [6.782, 3.639, 1.07], [0.188, 4.436, 5.084], [5.109, 1.715, 1.0], [0.337, 6.942, 5.263], [5.019, 3.685, 6.937], [3.82, 5.706, 0.647], [7.709, 0.305, 7.022], [4.79, 3.754, 2.498], [3.927, 2.957, 6.316], [1.512, 5.456, 0.02], [2.382, 8.719, 0.224], [6.512, 3.959, 8.787], [2.816, 2.912, 7.365], [5.759, 1.258, 5.91], [0.064, 8.084, 3.18], [0.262, 2.324, 7.145], [2.615, 4.81, 0.843], [6.142, 0.544, 4.651], [3.907, 5.72, 4.73], [0.816, 4.071, 2.435], [3.79, 8.186, 9.073], [0.249, 5.791, 0.732], [7.861, 8.543, 3.488], [5.646, 4.247, 3.641], [6.43, 0.693, 7.125], [5.215, 5.679, 3.999], [2.879, 8.347, 2.734], [7.502, 0.017, 4.602], [1.547, 7.941, 8.335], [0.922, 8.093, 4.45], [7.604, 3.034, 0.034], [3.289, 3.476, 2.776], [2.473, 1.1, 0.152], [8.955, 4.937, 1.682], [0.042, 7.891, 8.322], [4.321, 8.28, 2.327], [3.623, 1.106, 4.706], [5.55, 0.64, 8.312], [8.378, 0.18, 5.729], [5.4, 3.272, 8.141], [3.579, 0.701, 7.118], [0.611, 1.174, 2.767], [7.438, 4.76, 1.89], [4.798, 2.008, 8.683], [8.555, 0.167, 8.22], [1.385, 4.234, 5.955], [3.005, 6.895, 4.843], [4.705, 8.479, 1.061], [3.326, 1.726, 8.192]], "H": [[0.861, 6.816, 6.195], [6.494, 7.695, 6.46], [4.119, 1.545, 3.847], [0.873, 3.161, 1.86], [8.5, 2.328, 1.507], [8.043, 2.166, 5.614], [2.572, 1.378, 4.664], [6.833, 7.046, 4.11], [7.192, 4.2, 5.5], [7.653, 1.146, 2.383], [2.864, 1.383, 1.119], [1.608, 7.219, 1.498], [6.751, 0.157, 1.087], [0.71, 1.04, 3.838], [8.966, 7.458, 7.364], [2.999, 2.576, 2.239], [2.44, 5.511, 2.802], [6.183, 2.256, 5.807], [1.81, 8.339, 7.37], [7.558, 4.918, 3.954], [7.365, 2.604, 7.117], [6.501, 7.281, 8.887], [1.306, 2.816, 0.033], [0.551, 1.534, 0.869], [2.496, 6.8, 5.79], [4.017, 6.235, 1.577], [5.521, 3.587, 4.508], [5.475, 8.865, 4.493], [5.992, 1.205, 3.799], [1.258, 0.188, 6.25], [6.984, 5.729, 5.186], [4.77, 4.577, 1.83], [1.467, 1.767, 2.48], [7.039, 6.854, 2.151], [5.515, 4.488, 6.425], [2.85, 0.272, 2.976], [2.256, 4.42, 5.358], [5.051, 6.221, 3.073], [4.683, 5.127, 0.359], [2.674, 0.293, 6.708], [5.707, 5.962, 1.548], [3.617, 3.438, 5.406], [4.938, 7.827, 5.627], [8.598, 3.425, 9.067], [5.271, 6.458, 6.601], [5.018, 8.556, 3.095], [8.966, 5.171, 7.727], [0.952, 2.732, 4.116], [8.691, 5.878, 3.706], [9.061, 9.015, 1.294], [7.471, 1.998, 8.954], [8.437, 7.575, 1.098], [3.67, 0.035, 4.645], [7.952, 0.306, 9.112], [0.065, 7.082, 2.77], [8.474, 7.224, 5.501], [4.241, 1.48, 1.593], [6.014, 5.6, 7.674], [7.62, 2.442, 4.317], [7.134, 8.497, 2.685], [8.029, 6.198, 6.722], [4.235, 6.45, 7.879], [2.121, 6.204, 7.283], [1.386, 4.988, 6.726], [1.231, 5.724, 3.881], [2.847, 3.831, 0.429], [6.245, 2.24, 2.597], [3.27, 4.99, 4.256], [1.649, 2.179, 5.773], [2.854, 3.85, 7.906], [3.104, 3.235, 3.815], [1.193, 4.663, 8.481], [4.033, 5.358, 5.744], [4.81, 8.101, 7.25]]}}, "run_times": ["melt and quenches on learned NEPs in LAMMPS, and an anneal on PET-MAD-S 1.6, 6 runs (151 atoms): 8,264 to 8,453 s each on 4 vCPUs (AMD EPYC).", "r²SCAN+rVV10 relaxation in VASP, 6 runs (151 atoms): 487 to 1,655 s each on 16 vCPUs (AMD EPYC, Intel Xeon).", "r²SCAN response to a field in VASP, 4 runs (151 atoms): 663 to 1,059 s each on 16 vCPUs (AMD EPYC, Intel Xeon).", "r²SCAN+rVV10 force constants in VASP, 4 runs (151 atoms): 645 to 935 s each on 16 vCPUs (AMD EPYC, Intel Xeon).", "r²SCAN+rVV10 elastic constants in VASP, 6 runs (151 atoms): 894 to 2,228 s each on 16 vCPUs (AMD EPYC, Intel Xeon).", "HSE06 levels in VASP, 4 runs (151 atoms): 72 to 399 s each on 16 vCPUs (AMD EPYC, Intel Xeon).", "r²SCAN optical spectrum in VASP, 4 runs (151 atoms): 222 to 344 s each on 16 vCPUs (AMD EPYC, Intel Xeon)."]}